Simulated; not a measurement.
{"material": "amorphous SiO₂/largely crystalline HfO₂ with an oxide layer of 75% Ce and 25% Lu", "family": "dipole layers between amorphous silica and largely crystalline hafnia", "design": {"dopant": "Lu", "codopant": "Ce", "share": 75}, "added_cations_1e14_per_cm2": {"Ce": 5.44, "Lu": 1.81}, "method": "Learned potentials made this structure. NEP89 quenched the two films, and PET-MAD relaxed them, and then, with every mass set to 25 u, melted the middle of the stack at 5000 K, held it at 3200 K for 4.5 ps, cooled it to 1400 K in 9 ps and then to 100 K, and relaxed it. r²SCAN at 500 eV (PAW, Γ point, dipole correction) then relaxed it for up to 12 steps, towards 0.12 eV/Å. Atoms tagged 0 stayed where the potentials put them, and those tagged 2 moved as one body. The undoped stacks' and crystalline oxides' values were calculated beforehand in the DFT code, with the same PAW files. A threshold shift is the vacuum step of a blank, which is the same stack with a layer of HfO₂, less this stack's.", "check_against_measurements": "This method missed its check: for six elements, differences between mean shifts were 0.32 V off, where 0.25 was allowed and predicting no change gives 0.44. That supports a large change's direction, and not its size. The other quantities are unchecked. No measured shift was compared for Ce. No measured shift was compared for Lu.", "limits": "There is no silicon channel, gate metal or fixed charge, and the layer was put at the interface by hand. The potentials have no explicit long-range electrostatics. PET-MAD's energies favour large dipoles more than r²SCAN's do, so it probably exaggerates differences between layers. The slab's free faces can set its gap. The melt's height is fixed by an assumed volume for each oxide, which the added thickness mostly repeats.", "note": "This is one small glass. Its step scatters from glass to glass by 0.6 to 1.2 V, depending on the layer, so only the mean of many is a prediction. A state's shares are as the DFT code divides it among the atoms, and another division would give other shares.", "zero_of_the_shifts": "The blank only adds HfO₂ to HfO₂, which should shift nothing, yet its vacuum step lies 0.26 ± 0.05 V from that of the stack with no layer, for an unknown cause. So the zero of these shifts is unsure by about that much, and those from the blank were mostly more negative than the measured ones.", "threshold_shift_of_all_cells_V": {"mean": -0.427, "standard_error": 0.062, "cells": 127, "mean_from_the_stack_with_no_layer": -0.159}, "r2SCAN": {"vacuum_step_hafnia_less_silica_eV": -1.609, "slab_gap_eV": 1.727, "highest_filled_state_shares": {"Si": 0.01, "O": 0.84, "Hf": 0.01, "Lu": 0.01, "Ce": 0.14}, "lowest_empty_state_shares": {"Si": 0.0, "O": 0.03, "Hf": 0.0, "Lu": 0.0, "Ce": 0.96}, "threshold_shift_V": 0.082, "largest_force_left_eV_per_angstrom": 0.725, "dopants": {"Ce": {"effective_coordination_number": 5.16, "oxygen_bond_angstrom": 2.244, "share_of_its_oxygens_on_Si": 0.35, "share_of_its_oxygens_on_Hf": 0.39}, "Lu": {"effective_coordination_number": 5.59, "oxygen_bond_angstrom": 2.245, "share_of_its_oxygens_on_Si": 0.27, "share_of_its_oxygens_on_Hf": 0.45}}, "Si_O_Si_bridges": 43, "oxygens_on_one_Si": 10, "O_O_bonds": 0}, "structure_from_the_learned_potentials": {"cell_angstrom": [10.5, 10.5, 30.0], "elements": "Si Si O O Si O Si O Si Si O O O O O O Si O O Si O O Si O O O O O Si O O O O Si O O Si Si O O Si O Si Si O O Si Si O O O O O O Si O O O O O O O Si O O Si O Si Si O O Si O O O Hf Hf O Hf Hf O Hf Hf O O O O O O Hf O O O O O O O O O Hf Hf O O O Hf Hf O O O Hf O O O O Hf O Hf O O Hf Hf O Hf Hf Hf Hf O O O O O Hf O Hf O O O O O Hf O O O Hf Lu O O O Ce O Ce O O O Ce O O O Lu Ce Ce O O O O O Ce", "tags": "10101111000111100010000110110000000110011110001110101001110001100001000111221222111212212211122122212112111212222121112212112121112222112121112211111111111111111111111", "positions_angstrom": [[3.152, 6.568, 14.18], [3.743, 7.962, 6.482], [9.79, 6.351, 10.298], [6.683, 7.696, 8.377], [0.549, 3.375, 12.597], [1.314, 7.934, 9.746], [6.275, 8.503, 11.564], [2.697, 5.62, 9.499], [7.82, 4.75, 7.535], [2.595, 2.684, 7.811], [5.491, 1.182, 6.648], [4.603, 0.832, 11.15], [3.394, 5.786, 12.772], [5.022, 9.124, 12.433], [6.399, 9.624, 10.362], [7.615, 5.301, 9.053], [2.109, 6.927, 8.791], [10.08, 1.79, 8.648], [6.254, 6.988, 10.785], [6.416, 6.373, 9.261], [4.412, 10.348, 8.61], [3.906, 3.559, 8.13], [4.159, 0.345, 7.074], [9.528, 0.134, 12.844], [0.041, 2.496, 13.898], [9.396, 4.462, 7.372], [3.142, 0.197, 13.429], [5.515, 1.065, 13.684], [6.806, 7.455, 6.765], [1.114, 6.364, 7.659], [6.284, 1.548, 9.145], [2.072, 2.208, 9.248], [2.573, 7.153, 5.63], [4.028, 4.717, 9.251], [5.128, 5.672, 8.598], [3.008, 9.286, 17.274], [10.192, 7.808, 9.785], [6.64, 1.864, 7.579], [7.368, 5.939, 6.51], [4.852, 3.524, 13.0], [2.069, 9.497, 13.713], [4.526, 6.43, 15.04], [10.457, 9.955, 11.727], [9.496, 8.738, 6.837], [3.752, 9.564, 6.182], [1.523, 3.654, 7.138], [4.582, 0.192, 12.665], [0.612, 1.852, 9.899], [4.238, 4.17, 10.742], [0.493, 5.216, 5.442], [5.655, 1.959, 17.656], [6.892, 3.44, 7.302], [1.04, 9.817, 14.937], [9.544, 8.254, 8.398], [1.056, 6.641, 6.067], [0.168, 2.87, 11.078], [9.609, 8.782, 10.963], [0.581, 0.397, 10.573], [3.296, 7.754, 8.046], [2.926, 1.389, 6.921], [8.011, 1.134, 7.182], [1.249, 9.232, 12.36], [3.632, 4.251, 12.265], [10.473, 7.84, 5.885], [5.292, 7.533, 6.149], [9.605, 1.288, 7.154], [10.063, 10.273, 6.772], [5.42, 0.328, 9.823], [0.107, 3.94, 6.434], [7.954, 8.522, 6.295], [10.096, 2.412, 6.045], [5.709, 2.686, 14.083], [3.331, 3.379, 19.361], [9.464, 5.917, 15.996], [2.108, 3.919, 22.741], [8.828, 0.418, 24.123], [4.299, 3.547, 17.253], [4.826, 7.423, 22.548], [3.581, 0.42, 24.132], [6.242, 2.169, 23.022], [8.754, 9.147, 20.71], [1.774, 2.12, 18.906], [2.066, 5.647, 19.173], [10.078, 3.922, 22.537], [8.476, 4.16, 18.572], [10.077, 0.42, 22.541], [4.877, 2.173, 24.499], [6.069, 9.15, 20.945], [4.827, 0.423, 22.545], [0.994, 5.67, 23.023], [8.731, 5.72, 20.517], [5.586, 8.95, 16.187], [0.823, 2.119, 20.812], [10.076, 7.421, 22.538], [2.107, 7.422, 22.743], [8.49, 7.507, 18.749], [10.125, 2.172, 24.497], [7.685, 9.171, 24.547], [7.684, 5.666, 24.552], [7.324, 9.089, 19.252], [6.242, 9.17, 23.025], [6.73, 6.317, 16.854], [5.623, 10.173, 18.723], [2.434, 2.17, 24.558], [9.907, 7.41, 20.344], [9.811, 0.421, 20.332], [8.38, 0.196, 18.726], [2.435, 9.17, 24.557], [0.773, 9.142, 20.822], [3.579, 7.42, 24.134], [7.356, 0.42, 22.731], [4.827, 3.927, 22.547], [2.107, 0.42, 22.744], [0.781, 7.359, 18.756], [0.994, 2.169, 23.026], [5.669, 2.147, 20.828], [7.307, 5.774, 18.886], [6.078, 5.698, 20.858], [10.126, 9.166, 24.497], [8.831, 7.416, 24.124], [9.797, 3.981, 20.282], [7.684, 2.167, 24.546], [4.781, 0.289, 20.438], [4.597, 7.386, 20.512], [0.993, 9.169, 23.026], [2.104, 9.221, 19.211], [7.357, 3.92, 22.732], [5.708, 4.398, 18.629], [3.501, 5.621, 20.635], [0.67, 0.342, 18.78], [7.354, 7.418, 22.739], [3.579, 3.92, 24.134], [10.126, 5.667, 24.494], [8.83, 3.917, 24.122], [0.757, 5.695, 20.848], [8.86, 8.96, 15.783], [4.876, 5.67, 24.509], [10.127, 4.688, 12.922], [2.434, 5.67, 24.554], [4.864, 4.027, 20.454], [0.769, 3.972, 18.826], [3.244, 5.298, 17.48], [4.878, 9.172, 24.503], [6.24, 5.667, 23.03], [8.967, 4.059, 14.779], [4.906, 3.034, 15.454], [8.954, 2.086, 16.285], [3.224, 7.426, 18.976], [4.442, 0.312, 16.888], [7.279, 2.94, 14.197], [8.913, 6.507, 12.267], [8.806, 2.204, 20.227], [7.709, 5.72, 13.932], [1.846, 6.147, 15.048], [7.404, 7.46, 15.163], [9.871, 7.464, 13.804], [5.872, 7.455, 18.955], [2.182, 3.536, 12.511], [7.774, 2.176, 18.139], [4.513, 7.275, 17.016], [0.24, 7.442, 15.789], [7.38, 8.23, 12.702], [2.932, 8.176, 14.018], [2.85, 2.125, 17.121], [3.508, 9.14, 20.721], [3.171, 0.634, 19.302], [9.595, 0.594, 14.924]]}, "structure_after_r2SCAN": {"cell_angstrom": [10.5, 10.5, 30.0], "elements": "Si Si O O Si O Si O Si Si O O O O O O Si O O Si O O Si O O O O O Si O O O O Si O O Si Si O O Si O Si Si O O Si Si O O O O O O Si O O O O O O O Si O O Si O Si Si O O Si O O O Hf Hf O Hf Hf O Hf Hf O O O O O O Hf O O O O O O O O O Hf Hf O O O Hf Hf O O O Hf O O O O Hf O Hf O O Hf Hf O Hf Hf Hf Hf O O O O O Hf O Hf O O O O O Hf O O O Hf Lu O O O Ce O Ce O O O Ce O O O Lu Ce Ce O O O O O Ce", "tags": "10101111000111100010000110110000000110011110001110101001110001100001000111221222111212212211122122212112111212222121112212112121112222112121112211111111111111111111111", "positions_angstrom": [[3.597, 6.431, 14.017], [3.743, 7.962, 6.482], [9.95, 6.232, 10.121], [6.683, 7.696, 8.377], [0.962, 3.043, 12.614], [1.347, 7.966, 9.724], [6.533, 8.387, 11.524], [2.702, 5.624, 9.528], [7.82, 4.75, 7.535], [2.595, 2.684, 7.811], [5.491, 1.182, 6.648], [4.748, 0.67, 11.225], [3.582, 5.283, 12.877], [5.475, 9.052, 12.586], [6.524, 9.559, 10.326], [7.615, 5.301, 9.053], [2.109, 6.927, 8.791], [10.08, 1.79, 8.648], [6.161, 6.955, 10.757], [6.416, 6.373, 9.261], [4.412, 10.348, 8.61], [3.906, 3.559, 8.13], [4.159, 0.345, 7.074], [9.603, -0.07, 12.869], [0.444, 2.14, 13.879], [9.396, 4.462, 7.372], [3.49, -0.114, 13.569], [5.757, 0.94, 13.829], [6.806, 7.455, 6.765], [1.114, 6.364, 7.659], [6.284, 1.548, 9.145], [2.072, 2.208, 9.248], [2.573, 7.153, 5.63], [4.028, 4.717, 9.251], [5.128, 5.672, 8.598], [3.806, 8.88, 16.931], [10.239, 7.754, 9.728], [6.64, 1.864, 7.579], [7.368, 5.939, 6.51], [5.297, 3.149, 12.649], [2.346, 9.213, 13.574], [5.155, 6.616, 14.531], [10.534, 9.865, 11.691], [9.496, 8.738, 6.837], [3.752, 9.564, 6.182], [1.523, 3.654, 7.138], [4.88, 0.056, 12.737], [0.634, 1.772, 9.876], [4.339, 4.054, 10.647], [0.493, 5.216, 5.442], [6.419, 1.588, 16.907], [6.892, 3.44, 7.302], [1.441, 9.329, 14.93], [9.544, 8.254, 8.398], [1.056, 6.641, 6.067], [0.315, 2.729, 11.142], [9.747, 8.6, 11.019], [0.484, 0.278, 10.442], [3.296, 7.754, 8.046], [2.926, 1.389, 6.921], [8.011, 1.134, 7.182], [1.439, 9.381, 12.275], [3.939, 3.866, 12.19], [10.473, 7.84, 5.885], [5.292, 7.533, 6.149], [9.605, 1.288, 7.154], [10.063, 10.273, 6.772], [5.497, 0.258, 9.812], [0.107, 3.94, 6.434], [7.954, 8.522, 6.295], [10.096, 2.412, 6.045], [6.208, 2.581, 13.858], [4.196, 2.914, 19.05], [9.97, 5.529, 15.946], [3.019, 3.539, 22.342], [9.739, 0.038, 23.724], [5.096, 3.164, 16.939], [5.737, 7.044, 22.149], [4.492, 0.04, 23.734], [7.153, 1.79, 22.623], [9.603, 8.784, 20.274], [2.611, 1.745, 18.527], [2.856, 5.283, 18.842], [10.99, 3.542, 22.138], [9.281, 3.777, 18.283], [10.989, 0.041, 22.142], [5.788, 1.794, 24.1], [6.96, 8.806, 20.528], [5.738, 0.044, 22.146], [1.906, 5.29, 22.624], [9.574, 5.391, 20.133], [6.323, 8.645, 15.858], [1.682, 1.73, 20.423], [10.987, 7.041, 22.139], [3.018, 7.042, 22.344], [9.32, 7.147, 18.308], [11.036, 1.793, 24.098], [8.596, 8.791, 24.148], [8.596, 5.286, 24.153], [8.17, 8.778, 18.791], [7.153, 8.79, 22.626], [7.292, 5.953, 16.503], [6.536, 9.969, 18.315], [3.346, 1.79, 24.159], [10.718, 7.057, 19.971], [10.653, 0.087, 19.963], [9.23, -0.072, 18.396], [3.347, 8.791, 24.158], [1.64, 8.753, 20.443], [4.491, 7.04, 23.736], [8.268, 0.04, 22.332], [5.738, 3.548, 22.148], [3.018, 0.04, 22.346], [1.532, 6.948, 18.345], [1.905, 1.79, 22.627], [6.604, 1.768, 20.376], [8.125, 5.424, 18.458], [6.947, 5.329, 20.425], [11.037, 8.786, 24.098], [9.742, 7.037, 23.725], [10.628, 3.628, 19.916], [8.595, 1.788, 24.147], [5.659, -0.083, 20.043], [5.438, 7.015, 20.132], [1.904, 8.79, 22.627], [2.971, 8.911, 18.875], [8.268, 3.54, 22.333], [6.64, 3.844, 18.273], [4.364, 5.226, 20.248], [1.5, -0.028, 18.393], [8.265, 7.038, 22.34], [4.491, 3.54, 23.735], [11.037, 5.288, 24.095], [9.741, 3.538, 23.723], [1.605, 5.328, 20.483], [9.278, 8.769, 15.844], [5.788, 5.291, 24.11], [10.79, 4.465, 13.058], [3.345, 5.291, 24.155], [5.722, 3.651, 20.08], [1.61, 3.596, 18.456], [4.109, 4.923, 17.24], [5.79, 8.793, 24.104], [7.151, 5.288, 22.631], [9.407, 3.72, 14.724], [5.582, 3.412, 15.098], [9.335, 1.835, 16.131], [3.964, 7.065, 18.694], [5.196, -0.08, 16.381], [7.788, 2.641, 13.85], [9.52, 6.174, 12.213], [9.629, 1.858, 20.002], [8.243, 5.397, 13.734], [2.618, 6.267, 15.327], [7.891, 7.281, 14.819], [10.157, 7.271, 13.868], [6.665, 7.147, 18.567], [2.585, 2.976, 12.439], [8.305, 1.872, 18.069], [5.122, 6.88, 16.669], [0.625, 7.16, 15.951], [7.733, 7.904, 12.508], [3.108, 7.818, 13.325], [3.64, 1.773, 16.717], [4.398, 8.79, 20.358], [4.011, 0.26, 18.928], [10.034, 0.246, 14.942]]}, "run_times": ["melt and quench of 2 cells with the learned potential PET-MAD, 64 runs (167 atoms): 2,022 to 11,481 s each on 4 vCPUs (AMD EPYC, Intel Xeon).", "r²SCAN relaxation, 128 runs (167 atoms): 419 to 11,751 s each on 16 vCPUs (AMD EPYC, Intel Xeon).", "HSE06 single point, 4 runs (167 atoms): 603 to 1,278 s each on 16 vCPUs (AMD EPYC, Intel Xeon)."]}